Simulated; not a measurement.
{"formula": "Sc3CP", "space_group": "Cmcm", "property": "relaxed structure and formation energy", "method": {"name": "r²SCAN", "program": "dft", "known_error": "On compounds other than oxides and halides in our tests, it missed measured formation enthalpies by 0.06 eV per atom and volumes by 1.6% on average. Its competing phases and elements may have used any of our builds. Put on one zero, their energies agreed within 0.13 meV per atom in nine of ten, but about one magnetic run in fifty ended in another state."}, "notes": ["A learned potential took the relaxation's first steps, and DFT finished it. No distortion of lower symmetry was looked for, except any that an order of spins or orbitals brings, so the crystal may be unstable against one.", "The hull is built from a list of measured and predicted phases of these elements, in the same method. Most of those were relaxed by a learned potential and then loosely by DFT, which in a few left the potential's cell as it was.", "In our tests the cohesive energies of 22 transition metals missed by 0.4 eV per atom on average, and a compound carries its elements' errors in proportion.", "The states at the Fermi level are averaged over about 0.1 eV.", "A label such as Sc1 counts that element's sites, in the structure's order.", "Our list of phases has no other structure of this formula, so none was compared."], "caution": "Some of these results are doubtful; see the notes after them.", "values": {"formation_energy_eV_per_atom": -1.055, "energy_above_hull_meV_per_atom": 0, "cohesive_energy_eV_per_atom": 5.67, "band_gap_eV": 0.0, "states_at_fermi_level_per_eV_per_atom": 0.52, "unenhanced_sommerfeld_coefficient_mJ_per_K2_per_mol_of_atoms": 1.23, "density_g_per_cm3": 3.55, "volume_Å3_per_atom": 16.65, "magnetic_order": "antiferromagnetic", "kind_of_order_is_decided_in_this_method": true, "net_moment_μB_per_formula_unit": 0.0, "dimensions_of_bonding": 3, "is_polar": false, "nearest_neighbours_Å": {"Sc–C": 2.26, "Sc–P": 2.65}, "neighbours": {"Sc1": "2 C at 2.26 Å (142° apart), 2 P at 2.65 Å and 10 Sc (4 at 3.23, 4 at 3.24 and 2 at 3.51 Å) [1 more P at 3.58 Å]", "Sc2": "2 C at 2.32 Å (98° apart), 3 P (2 at 2.78 and 1 at 2.93 Å) and 10 Sc at 3.04 to 3.51 Å", "C": "6 Sc (2 at 2.26 and 4 at 2.32 Å)", "P": "8 Sc (2 at 2.65, 4 at 2.78 and 2 at 2.93 Å)"}, "lowest_mixture_of_other_formulas": [{"formula": "Sc4C2P", "space_group": "Cmcm", "share_of_atoms": 0.467, "formation_energy_eV_per_atom": -0.976, "structure_is_from": "OQMD"}, {"formula": "Sc3P2", "space_group": "Pnma", "share_of_atoms": 0.333, "formation_energy_eV_per_atom": -1.425, "structure_is_from": "the Materials Project"}, {"formula": "Sc2C", "space_group": "R-3m", "share_of_atoms": 0.2, "formation_energy_eV_per_atom": -0.579, "structure_is_by_analogy": true}], "energy_above_that_mixture_meV_per_atom": -9}, "structure": {"cell": {"a": 3.508, "b": 11.132, "c": 8.53}, "sites": [["Sc", "4c", 0, 0.0669, 0.25], ["Sc", "8f", 0, 0.371, 0.0578], ["C", "4a", 0, 0, 0], ["P", "4c", 0, 0.7455, 0.25]], "relaxed_in": "r²SCAN", "before_relaxation": {"source": "a calculated one, made by putting other elements into a structure from the Materials Project or the Crystallography Open Database and relaxing it with the learned potential PET-OMat", "space_group": "Cmcm", "cell": {"a": 3.539, "b": 11.067, "c": 8.526}, "sites": [["Sc", "4c", 0, 0.0681, 0.25], ["Sc", "8f", 0, 0.3706, 0.0547], ["C", "4a", 0, 0, 0], ["P", "4c", 0, 0.7497, 0.25]]}}, "notes_on_the_results": {"notes": ["Through its 2 C and 2 P, Sc1 shares edges with 6 Sc, and corners with 12 Sc (Sc–C/P–Sc 83 to 180°). Through its 2 C and 3 P, Sc2 shares edges with 9 Sc, and corners with 13 Sc (Sc–C/P–Sc 90 to 180°).", "The formation energy is relative to hcp Sc (ferromagnetic in r²SCAN, unlike the real metal; the moments lower that metal by about 40 meV per Sc atom), graphite and black P (measured enthalpies usually start from red P or else from white P, which lies higher).", "The relaxed crystal is itself among the listed phases, one from OQMD.", "Only some starts reach its moments, and DFT often gives such a metal moments that the real one lacks, so this one's may not be real."]}, "run_times": {"relaxation_and_ground_state": ["The learned potential PET-MAD, first guess at the structure, which DFT may not use (10 atoms): 10 s on 4 vCPUs (AMD EPYC).", "r²SCAN single point, 6 runs (10 atoms): from 10 s (192 k-points, light settings) to 27 s (192 k-points, spin-polarised, light settings) on 4 vCPUs (AMD EPYC), summing to 1.9 min.", "r²SCAN single point, 6 runs (spin-polarised): from 10 s to 25 s (both of those: 20 atoms, 96 k-points, light settings) on 16 vCPUs, summing to 1.9 min.", "r²SCAN relaxation, 3 runs (5 steps): from 11 s (10 atoms, 288 k-points, spin-polarised) to 29 s (20 atoms, 144 k-points, spin-polarised) on 16 vCPUs (AMD EPYC), summing to 51 s.", "r²SCAN single point with band energies (20 atoms, 288 k-points, bands at 156 k-points, spin-polarised): 42 s on 16 vCPUs (AMD EPYC).", "Together these used 63 vCPU-minutes."]}}